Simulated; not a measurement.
{"formula": "C14H20AuNS", "space_group": "P-1", "property": "relaxed structure and formation energy", "method": {"name": "r²SCAN+rVV10", "program": "dft", "known_error": "On molecular and organic crystals with hydrogen in our tests, none with a Hubbard U, it put 14 formation energies 0.1 eV per atom below their measured enthalpies, and made volumes 5% too small, on average. Its competing phases and elements may have used any of our builds. Put on one zero, their energies agreed within 0.13 meV per atom in nine of ten, but about one magnetic run in fifty ended in another state."}, "notes": ["The values with spin–orbit coupling rest on a further run, with no atom moved. All the others leave it out.", "The hull is built from a list of measured and predicted phases of these elements, in the same method. Most of those were relaxed by a learned potential and then loosely by DFT, which in a few left the potential's cell as it was.", "In our tests the cohesive energies of 22 transition metals missed by 0.4 eV per atom on average, and a compound carries its elements' errors in proportion.", "The formation energy leaves out zero-point energy, which matters with so much hydrogen.", "The cohesive energy is relative to free atoms, and not to free molecules.", "An organic compound can lie far above the hull and still keep, since its bonds change only over high barriers.", "The groups are judged by their atoms' distances, and leave out bonds to metals.", "A label such as H1 counts that element's sites, in the structure's order.", "Our list of phases has no other structure of this formula, so none was compared.", "In a crystal of molecules, the gap in r²SCAN+rVV10 was typically 35 to 45% narrower than by G₀W₀ in our tests."], "structure": {"cell": {"a": 5.314, "b": 7.352, "c": 18.494, "alpha": 86.93, "beta": 86.68, "gamma": 70.12}, "sites": [["N", "2i", 0.2192, 0.1813, 0.0589], ["H", "2i", -0.025, 0.3085, 0.444], ["H", "2i", 0.0855, 0.0911, 0.6927], ["H", "2i", 0.059, 0.8057, 0.1827], ["H", "2i", 0.07, 0.311, 0.5333], ["H", "2i", 0.095, 0.1809, 0.1979], ["H", "2i", 0.1485, 0.209, 0.3299], ["H", "2i", 0.1448, 0.4899, 0.7464], ["H", "2i", 0.1735, 0.0917, 0.4874], ["H", "2i", 0.202, 0.3806, 0.1763], ["H", "2i", 0.2351, 0.817, 0.4054], ["H", "2i", 0.2593, 0.4081, 0.3125], ["H", "2i", 0.2912, 0.3885, 0.6221], ["H", "2i", 0.3511, 0.4405, 0.4447], ["H", "2i", 0.3014, 0.7859, 0.6329], ["H", "2i", 0.3633, 0.794, 0.7661], ["H", "2i", 0.4318, 0.9721, 0.6091], ["H", "2i", 0.4297, 0.8157, 0.9031], ["H", "2i", 0.4863, 0.9729, 0.12], ["H", "2i", 0.4673, 0.9961, 0.7465], ["H", "2i", 0.4566, 0.7648, 0.5061], ["Au", "2i", 0.2506, 0.6748, 0.0458], ["C", "2i", 0.0446, 0.2366, 0.0197], ["C", "2i", 0.121, 0.8219, 0.2957], ["C", "2i", 0.139, 0.247, 0.4807], ["C", "2i", 0.2024, 0.764, 0.2253], ["C", "2i", 0.2715, 0.2233, 0.1851], ["C", "2i", 0.301, 0.7691, 0.351], ["C", "2i", 0.3275, 0.2498, 0.3185], ["C", "2i", 0.3515, 0.403, 0.7347], ["C", "2i", 0.3929, 0.2844, 0.4525], ["C", "2i", 0.4066, 0.1312, 0.1146], ["C", "2i", 0.4347, 0.3449, 0.6646], ["C", "2i", 0.4611, 0.1621, 0.2472], ["C", "2i", 0.4689, 0.6519, 0.209], ["C", "2i", 0.4876, 0.8147, 0.6181], ["S", "2i", 0.3995, 0.4225, 0.8786]], "relaxed_in": "r²SCAN+rVV10", "before_relaxation": {"source": "a measured one from the Crystallography Open Database", "space_group": "P-1", "cell": {"a": 5.441, "b": 7.56, "c": 18.719, "alpha": 87.66, "beta": 87.1, "gamma": 70.42}, "sites": [["N", "2i", 0.2142, 0.1844, 0.0576], ["H", "2i", 0.0113, 0.288, 0.446], ["H", "2i", 0.0453, 0.1101, 0.6937], ["H", "2i", 0.0808, 0.8003, 0.1883], ["H", "2i", 0.1065, 0.2865, 0.5256], ["H", "2i", 0.1174, 0.1857, 0.196], ["H", "2i", 0.1743, 0.2135, 0.3268], ["H", "2i", 0.1833, 0.4644, 0.7487], ["H", "2i", 0.2064, 0.0989, 0.4803], ["H", "2i", 0.2077, 0.3636, 0.177], ["H", "2i", 0.2521, 0.8062, 0.3959], ["H", "2i", 0.2646, 0.3923, 0.3108], ["H", "2i", 0.311, 0.3756, 0.632], ["H", "2i", 0.3325, 0.4273, 0.4409], ["H", "2i", 0.3319, 0.7727, 0.6347], ["H", "2i", 0.391, 0.7869, 0.767], ["H", "2i", 0.4391, 0.9419, 0.6148], ["H", "2i", 0.4528, 0.8195, 0.8998], ["H", "2i", 0.4685, 0.9982, 0.121], ["H", "2i", 0.4736, 0.9689, 0.7498], ["H", "2i", 0.4748, 0.7457, 0.5155], ["Au", "2i", 0.2441, 0.6802, 0.0466], ["C", "2i", 0.0503, 0.2347, 0.0186], ["C", "2i", 0.1313, 0.8178, 0.295], ["C", "2i", 0.1579, 0.236, 0.4777], ["C", "2i", 0.2058, 0.765, 0.2245], ["C", "2i", 0.2706, 0.2253, 0.1835], ["C", "2i", 0.3059, 0.7683, 0.3483], ["C", "2i", 0.3279, 0.2537, 0.316], ["C", "2i", 0.3599, 0.3912, 0.7379], ["C", "2i", 0.389, 0.2893, 0.4484], ["C", "2i", 0.3991, 0.1364, 0.1141], ["C", "2i", 0.4349, 0.3389, 0.6684], ["C", "2i", 0.4588, 0.1697, 0.2449], ["C", "2i", 0.4659, 0.6598, 0.2074], ["C", "2i", 0.4917, 0.804, 0.622], ["S", "2i", 0.4111, 0.4129, 0.8804]]}}, "values": {"formation_energy_eV_per_atom": -0.064, "energy_above_hull_meV_per_atom": 134, "cohesive_energy_eV_per_atom": 4.56, "band_gap_eV": 2.75, "gap_is_direct": false, "least_direct_gap_eV": 2.84, "density_g_per_cm3": 2.11, "volume_Å3_per_atom": 9.16, "magnetic_order": "none", "formation_energy_with_spin_orbit_eV_per_atom": -0.063, "band_gap_with_spin_orbit_eV": 2.69, "least_direct_gap_with_spin_orbit_eV": 2.78, "covalent_groups_of_non_metals_per_formula_unit": {"C8H15N": 1, "C6H5S": 1}, "dimensions_of_bonding": 0, "is_polar": false, "nearest_neighbours_Å": {"H–C": 1.08, "N–C": 1.16, "C–C": 1.39, "C–S": 1.77, "Au–C": 1.95}, "neighbours": {"N": "2 C at 1.16 and 1.42 Å (172° apart)", "H1, H2, H3, H4, H5, H6, H7, H8, H9, H10, H11, H12, H13, H14, H15, H16, H17, H18, H19 and H20": "1 C at 1.08 to 1.10 Å", "Au": "1 C at 1.95 Å and 1 S at 2.28 Å (C–Au–S 178°)", "C1": "1 N at 1.16 Å and 1 Au at 1.95 Å (N–C–Au 179°)", "C2, C4, C6, C8 and C11": "1 H at 1.08 to 1.09 Å and 2 C at 1.39 to 1.40 Å (C–C–C 119 to 121°)", "C3": "3 H at 1.09 Å and 1 C at 1.52 Å", "C5, C7, C9, C12 and C14": "2 H at 1.09 to 1.10 Å (106 to 108° apart) and 2 C at 1.52 to 1.53 Å (C–C–C 111 to 114°)", "C10": "2 H at 1.10 Å (109° apart), 1 N at 1.42 Å and 1 C at 1.53 Å (N–C–C 110°)", "C13": "2 C at 1.40 Å (119° apart) and 1 S at 1.77 Å", "S": "1 C at 1.77 Å and 1 Au at 2.28 Å (C–S–Au 107°)"}, "shortest_distances_of_other_pairs_Å": {"Au–Au": 3.44}, "lowest_mixture_of_other_formulas": [{"formula": "CH4", "space_group": "I-43m", "share_of_atoms": 0.54, "formation_energy_eV_per_atom": -0.258, "structure_is_from": "the Materials Project"}, {"formula": "C", "share_of_atoms": 0.27}, {"formula": "(NH4)2S", "space_group": "Fm-3m", "share_of_atoms": 0.149, "formation_energy_eV_per_atom": -0.377, "structure_is_from": "OQMD"}, {"formula": "AuS", "space_group": "C2/m", "share_of_atoms": 0.027, "formation_energy_eV_per_atom": -0.089, "structure_is_from": "our own calculations"}, {"formula": "Au", "share_of_atoms": 0.013}], "energy_above_that_mixture_meV_per_atom": 134}, "measured": ["Measured at 173 K: a = 5.441 Å, b = 7.560 Å, c = 18.719 Å, α = 87.66°, β = 87.10° and γ = 70.42° (Journal of the American Chemical Society, 2000; COD 4116098). The relaxed volume is 6.4% smaller. In the measured cell, the relaxed fractional coordinates put every atom but H within 0.13 Å of its measured place, and every H within 0.27 Å. A measured place of H is often rough, above all where it was found with X-rays, which hardly see H and put it too near the atom that it is bonded to. One C atom's nearest N in the measured crystal lies at 1.14 Å, and in the relaxed one those two lie 1.16 Å apart. Either the calculation or the measurement may be at fault, since published coordinates are often much less sure than the cell."], "notes_on_the_results": {"notes": ["DFT reaches this structure both by itself and after a learned potential has taken the relaxation's first steps. No distortion of lower symmetry was looked for, except any that an order of spins or orbitals brings, so the crystal may be unstable against one.", "Its volume ends 6% smaller than in the measured structure from which it began. The calculation leaves out thermal and zero-point expansion.", "The strongest bonds, judged by their lengths, form separate AuC₁₄NH₂₀S groups, and the shortest contact between those is H–H at 2.19 Å. Between atoms other than H it is C–S at 3.37 Å.", "The formation energy is relative to N₂ molecules, H₂ molecules, fcc Au, graphite and orthorhombic S₈.", "No moments survive from a start with parallel spins.", "The band gap is indirect, from the zone-boundary point k = (0, 0, 0.5) to a point near k = (0.29, 0.5, −0.25). The least direct gap lies at the zone-boundary point k = (0, 0, 0.5). Here k is in the reciprocal axes of the conventional cell."]}, "run_times": {"relaxation_and_ground_state": ["The learned potential PET-MAD, first guess at the structure, which DFT may not use (74 atoms): 46 s on 4 vCPUs (Intel Xeon).", "r²SCAN+rVV10 single point, 3 runs (74 atoms): from 10 s (12 k-points) to 25 s (18 k-points, spin-polarised) on 16 vCPUs (Intel Xeon), summing to 52 s.", "r²SCAN+rVV10 relaxation, 4 runs (74 atoms): from 15 s (18 k-points, 2 steps) to 42 s (12 k-points, 8 steps) on 16 vCPUs, summing to 2.0 min.", "r²SCAN+rVV10 single point with band energies, 3 runs (74 atoms, 18 k-points): from 25 s (bands at 15 k-points) to 78 s (bands at 67 k-points) on 16 vCPUs (Intel Xeon), summing to 2.2 min.", "r²SCAN+rVV10+SOC single point with band energies (74 atoms, 12 k-points, bands at 13 k-points): 44 s on 16 vCPUs (Intel Xeon).", "Together these used 96 vCPU-minutes."]}}